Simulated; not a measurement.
{"property": "capture of carriers at a defect's level", "host": "silicon", "formula": "Si", "space_group": "Fd-3m", "defect": "In on a site of Si next to an interstitial Cr", "symbol": "In_Si–Cr_i", "level": "(+1/0)", "series": ["Capture at the levels of In_Si–Cr_i in silicon", "Capture at the (+1/0) level of In_Si in silicon, alone and with a neighbouring defect", "Capture at the (+1/0) level of Cr_i in silicon, alone and with a neighbouring defect"], "method": "Every value is calculated by DFT, and not measured, in our plane-wave PAW DFT code. Each is under its method's name: the screened hybrid HSE06; DD-r²SCAN, which is r²SCAN with a share of 1/ε∞ = 0.089 of unscreened exact exchange; the middle-range hybrid HISS; or plain r²SCAN, whose gap is too narrow. The cell has 216 sites, on r²SCAN's lattice, with a shifted 2×2×2 k-mesh and smooth cutoffs centred on 390 eV (HSE06 and HISS) and 480 eV (DD-r²SCAN and r²SCAN). Each charge's start came from a search of many sites, shapes and spins in r²SCAN and HSE06, on an earlier build. HSE06 relaxed those starts. To find two states that a downhill path joins, one charge's structure is then given the other charge and relaxed. Each method relaxed both states at those spins, and followed each along the line through the minima, with closed shells kept unpolarised. Lower electronic states were searched for at both minima's structures, and not at the other points. The points take a looser SCF tolerance than the default, which moved a test's energy by under 0.2 meV. Where the carrier leaves its orbital on the defect, the difference of the two curves is extended as a straight line. Levels have Kumagai and Oba's correction (Phys. Rev. B 89, 195205), and count from that method's own band edges. Cross-sections follow Alkauskas, Yan and Van de Walle (Phys. Rev. B 90, 075202), on each method's anharmonic curves. All take HSE06's electron–phonon coupling with the bands within 26 meV of the edge, uncorrected for the cell's charge, and a point charge's Sommerfeld factor at HSE06's harmonic mean mass. That analysis is by our own code. There is no spin–orbit coupling, dispersion term, vibrational entropy or narrowing of the gap by vibrations.", "lab_check": {"result": "This kind missed most of the marks that were set before it was compared with measurements. Only its levels passed. The figures are HSE06's, mostly for Si, Ge and GaN, and no gate oxide or silicon nitride was checked.", "levels": "Passed in HSE06 and DD-r²SCAN, and missed in the other two. 55 of 57 were found, and missed by 0.13 eV on average (10% of the gap), and by up to 0.67. DD-r²SCAN's missed by 0.13, HISS's by 0.18 and r²SCAN's by 0.28. Differences within a host missed by 0.14 eV, which is 90% of their mean size, though those over 0.2 eV had the right sign in 93% of pairs. The only three in oxides (Ga₂O₃ and ZnO) were all about 0.4 eV too shallow (34 to 71% of their depth). HSE06's gaps of GaN and AlN are 8% too narrow, and the other hybrids' 5 to 16% too wide. Oxides' gaps may be further off.", "relaxation_energies": "Missed. 20 were too large by 0.17 eV on average (53% of the measured mean), as an offset and not a factor, and the other hybrids' were larger still. In GaN about 0.07 eV of that comes from how the measured ones are defined. Changes within a host were good to 28%, and those over 0.1 eV had the right sign in 96% of pairs. Ten phonon energies were 37% too low, largely as they leave out the ions beyond the cell.", "light": "Missed. All 16 energies were too low, by 0.45 eV on average (17%; DD-r²SCAN's missed by 12% and HISS's by 11%) and by up to 1.3 in ZnO, though changes over 0.2 eV within a host all had the right sign. Ten widths in GaN were within 11% on average, but their order was unreliable.", "cross_sections": "Missed badly. 30 of 44 got a value. The 16 that release under three times their relaxation energy were off by a median factor of 10, and by up to 10⁵. The other 14 were off by a median factor of about 6,000, and by up to 10¹⁰ or more, nearly all too low, as were all 7 at attractive centres.", "barriers": "Missed. The cross-sections' own had a value for only 11, which missed by 0.02 eV on average, or as much as their size. Of the 16 classical barriers on the curves, 8 were under 0.1 eV, and the rest were 0.12 to 2.3 eV. So a high barrier or a small cross-section here doesn't show that the real capture is slow."}, "known_error": "A random sample, of 69 levels of 25 defects, was repeated in HSE06 in a cell about twice as large, at one k-point. In gaps over 2 eV the levels moved by 0.3% of the gap on average, the relaxation energies by 1.5% of their mean and the barriers by 5% of theirs. In narrower gaps those were 1.3%, 7% and 27%, the last mostly in a few cases. Cross-sections typically moved under twofold, but at worst by over 10⁵ (in Ge). By the later, fuller set of those repeats, about one in nine distances between the minima, and one in seven Huang–Rhys factors, moved by 10% or more. Searching 26 crossings in all coordinates changed their barriers by about 20% of their mean, and lowered 5 by over 0.1 eV. In a small cell, VASP's HSE06 repeated 172 sums of the two relaxation energies to 0.3% of their mean in the wider gaps, and to 0.5% in the narrower. In one more it ended in another electronic state, and was 55% higher. A barrier that rests on an extended curve is rough. Searching 61 defects again, with three times the random moves, found a lower state at 7 of their 183 stable charges (4%).", "definitions": "Q is the mass-weighted distance along the straight line from the higher charge's minimum (x = 0) to the lower's (x = 1). A charge's relaxation energy is its energy at the other's structure above its own minimum. Its phonon energy is from the cell's curvature along Q about that minimum, and its Huang–Rhys factor counts the phonons in its relaxation. A barrier on the curves is the least classical energy at which the two states meet, with the carrier at its band's edge. Tunnelling or a crossing off the line can make a real activation energy far lower, and a repulsive centre's field adds to it. Marcus's is (released − λ)²/4λ, for the mean relaxation energy λ, where the two are within twofold. A capture is inverted if it releases more than the final charge's relaxation energy. Light's energies are vertical ones, between the level and that band's edge. They're given where they lie in the gap and both charges keep the carrier on the defect, and don't show that it glows. A width is at half height, for a Gaussian. It takes one vibration along the line for all those in the cell, and so is narrower than they would give wherever soft and stiff ones both take part. A cross-section is for direct capture by many phonons alone, into one final structure, and is the coefficient over √(3kT/m), with the density-of-states mass. It leaves out capture through excited or hydrogen-like states, other vibrations, Auger capture and light, so a real one can be far larger. The carrier is taken to be in its band, though many oxides trap holes by themselves. A host's atom between the sites, with an empty site beside it, has sometimes just swung aside by about 1 Å, with its bonds whole. A small v is a vacancy.", "notes_with_values_in_HSE06_unless_they_name_another_method": ["Some of these results are doubtful; see the notes after them."], "band_gap_eV": {"HSE06": 1.14, "DD-r²SCAN": 1.15, "HISS": 1.42, "r²SCAN": 0.77}, "level_above_valence_band_eV": {"HSE06": 0.34, "DD-r²SCAN": 0.33, "HISS": 0.44, "r²SCAN": 0.19}, "distance_between_the_minima_u½Å": {"HSE06": 1.62, "DD-r²SCAN": 1.53, "HISS": 1.68, "r²SCAN": 1.37}, "longest_move_of_an_atom_Å": {"HSE06": 0.1, "DD-r²SCAN": 0.1, "HISS": 0.11, "r²SCAN": 0.09}, "states": [{"charge": 1, "net_spin_μB": 4, "structure_in_HSE06": "One Cr lies between the sites, with 9 Si at 2.52 to 2.84 Å and 1 In at 2.61 Å. One In lies 0.32 Å from a 4-fold site of Si, with 4 Si at 2.44 to 2.67 Å and 1 Cr at 2.61 Å. Those two atoms are 2.61 Å apart.", "relaxation_energy_eV": {"HSE06": 0.09, "DD-r²SCAN": 0.08, "HISS": 0.1, "r²SCAN": 0.07}, "phonon_energy_meV": {"HSE06": 17, "DD-r²SCAN": 18, "HISS": 18, "r²SCAN": 17}, "Huang_Rhys_factor": {"HSE06": 5.3, "DD-r²SCAN": 4.7, "HISS": 5.7, "r²SCAN": 3.8}}, {"charge": 0, "net_spin_μB": 5, "structure_in_HSE06": "One Cr lies between the sites, with 9 Si at 2.50 to 2.81 Å and 1 In at 2.64 Å. One In lies on a 4-fold site of Si, with 4 Si at 2.45 to 2.60 Å and 1 Cr at 2.64 Å. Those two atoms are 2.64 Å apart.", "relaxation_energy_eV": {"HSE06": 0.09, "DD-r²SCAN": 0.08, "HISS": 0.1, "r²SCAN": 0.07}, "phonon_energy_meV": {"HSE06": 17, "DD-r²SCAN": 17, "HISS": 17, "r²SCAN": 17}, "Huang_Rhys_factor": {"HSE06": 5.3, "DD-r²SCAN": 4.8, "HISS": 5.8, "r²SCAN": 3.9}}], "electron_capture": {"reaction": "In_Si–Cr_i(+1) + e⁻ → In_Si–Cr_i(0)", "centre": "attractive", "energy_released_eV": {"HSE06": 0.8, "DD-r²SCAN": 0.82, "HISS": 0.98, "r²SCAN": 0.58}, "barrier_rests_on_an_extended_curve_in": "DD-r²SCAN and r²SCAN", "barrier_on_the_curves_eV": {"HSE06": "not found, as too few points count", "DD-r²SCAN": "over 2.5", "HISS": "over 2.5", "r²SCAN": 1.4}, "Marcus's_barrier_eV": {"HSE06": 1.4, "DD-r²SCAN": 1.64, "HISS": 1.95, "r²SCAN": 1.0}, "emitted_light_eV": {"HSE06": 0.71, "DD-r²SCAN": 0.74, "HISS": 0.88, "r²SCAN": 0.51}, "its_width_at_0_K_eV": {"HSE06": 0.09, "DD-r²SCAN": 0.09, "HISS": 0.1, "r²SCAN": 0.08}, "absorbed_light_that_frees_the_carrier_eV": {"HSE06": 0.89, "DD-r²SCAN": 0.9, "HISS": 1.08, "r²SCAN": 0.65}, "doubts_on_the_cross_section": "An attractive centre often captures much faster through its hydrogen-like states.", "direct_multiphonon_cross_section_at_300_K_cm²": {"DD-r²SCAN": "under 1e-24", "HISS": "under 1e-24", "r²SCAN": "under 1e-24"}, "in_HSE06": {"coupling_eV_per_u½Å": 0.002, "coupling_taken_at": "In_Si–Cr_i(0)", "Sommerfeld_factor_at_300_K": 7.4}}, "hole_capture": {"reaction": "In_Si–Cr_i(0) + h⁺ → In_Si–Cr_i(+1)", "centre": "neutral", "energy_released_eV": {"HSE06": 0.34, "DD-r²SCAN": 0.33, "HISS": 0.44, "r²SCAN": 0.19}, "barrier_rests_on_an_extended_curve_in": "HSE06, DD-r²SCAN, HISS and r²SCAN", "barrier_on_the_curves_eV": {"HSE06": 0.26, "DD-r²SCAN": "0.2 to 0.3, by where the extension begins", "HISS": "0.3 to 0.4, by where the extension begins", "r²SCAN": 0.07}, "Marcus's_barrier_eV": {"HSE06": 0.17, "DD-r²SCAN": 0.18, "HISS": 0.29, "r²SCAN": 0.06}, "emitted_light_eV": {"HSE06": 0.25, "DD-r²SCAN": 0.24, "HISS": 0.34, "r²SCAN": 0.13}, "its_width_at_0_K_eV": {"HSE06": 0.07, "r²SCAN": 0.07}, "absorbed_light_that_frees_the_carrier_eV": {"HSE06": 0.43, "DD-r²SCAN": 0.41, "HISS": 0.54, "r²SCAN": 0.26}, "doubts_on_the_cross_section": "In HSE06 the capture releases over three times its relaxation energy, where one vibration gives far too little, and other routes usually take over.", "direct_multiphonon_cross_section_at_300_K_cm²": {"HSE06": 5.7e-18, "r²SCAN": 7.1e-16}, "in_HSE06": {"coupling_eV_per_u½Å": 0.0075, "coupling_taken_at": "In_Si–Cr_i(+1)", "Sommerfeld_factor_at_300_K": 1.0, "coefficient_at_300_K_cm³_per_s": 8.9e-11, "cross_section_cm²": {"150 K": 2.2e-19, "450 K": 3.4e-17}, "its_activation_energy_near_300_K_eV": 0.12}}, "agreement_between_methods": {"the_level_lies": {"in the gap's lower half": "HSE06, DD-r²SCAN, HISS and r²SCAN"}, "the_electron's_capture_is": {"inverted": "HSE06, DD-r²SCAN, HISS and r²SCAN"}, "the_hole's_capture_is": {"inverted": "HSE06, DD-r²SCAN, HISS and r²SCAN"}, "range_of_λ_among_the_hybrids_as_percent_of_its_mean": 19}, "atoms_in_HSE06": {"orbital_that_takes_the_carrier": "By Löwdin's projections at x = 0.5 and one k-point, which can make like atoms differ, it has 34% on Cr1 (mostly d), 11% on In1 (mostly p), 8% on Si7 (mostly p) and 8% on Si6 (mostly p), and 8% on the half of the atoms that is furthest from the defect.", "bonds_and_near_distances_that_change_most_Å_from_+1_to_0": ["Si7–Cr1 2.701 → 2.806", "Si6–Cr1 2.704 → 2.807", "Si7–In1 2.671 → 2.597", "Si6–In1 2.667 → 2.597", "Si10–Cr1 2.797 → 2.736", "Si9–Cr1 2.796 → 2.736"], "columns": "atom | place at x = 0, in Å from the defect's middle | move to x = 1, in Å | moments at x = 0 and 1, in μB", "nearest_atoms": ["In1 | 0.80 -0.73 0.73 | -0.10 0.00 0.00 | -0.01 0.08", "Cr1 | -0.80 0.73 -0.73 | -0.01 0.07 -0.07 | 3.52 3.77", "Si1 | 2.14 -2.17 2.17 | -0.02 0.03 -0.03 | -0.01 0.00", "Si2 | -2.30 2.25 0.62 | 0.04 0.00 0.02 | 0.08 0.11", "Si3 | -2.30 -0.62 -2.24 | 0.04 -0.02 0.00 | 0.08 0.11", "Si4 | 0.62 2.23 -2.23 | 0.00 0.01 -0.01 | 0.07 0.11", "Si5 | 2.03 0.88 -0.88 | -0.04 -0.01 0.01 | 0.06 0.06", "Si6 | -0.93 -1.97 -0.87 | 0.04 -0.04 0.01 | 0.00 0.06", "Si7 | -0.93 0.88 1.97 | 0.04 -0.01 0.04 | -0.01 0.06", "Si8 | -3.60 0.79 -0.79 | 0.04 0.00 0.00 | 0.05 0.07", "Si9 | -0.81 0.79 -3.52 | 0.00 0.00 -0.01 | 0.04 0.07", "Si10 | -0.80 3.52 -0.79 | 0.00 0.01 0.00 | 0.04 0.07"]}, "curves_in_HSE06": {"columns": "x | Q in u½Å | the cell's energy in eV above its own minimum, of In_Si–Cr_i(+1) | of In_Si–Cr_i(0). Brackets mark a point that the curve leaves out, as one charge's electrons are changing their state there or before it, and a dash one that wasn't obtained.", "points": ["-4.97 | -8.06 | 2.609 | (3.367)", "-3.71 | -6.02 | 1.413 | 2.063", "-2.48 | -4.03 | 0.612 | 1.108", "-1.23 | -1.99 | 0.145 | 0.447", "0.00 | 0.00 | 0.000 | 0.090", "0.25 | 0.41 | 0.006 | 0.050", "0.50 | 0.81 | 0.023 | 0.022", "0.75 | 1.22 | 0.052 | 0.006", "1.00 | 1.62 | 0.091 | 0.000", "2.26 | 3.66 | (0.281) | 0.139", "3.61 | 5.85 | – | 0.600", "4.98 | 8.08 | – | 1.398", "6.44 | 10.44 | – | 2.592"]}, "host_crystal": {"primitive_cell_Å": ["0.0000 2.7221 -2.7221", "-2.7221 -2.7221 0.0000", "0.0000 2.7221 2.7221"], "supercell_matrix": [[-3, -6, -3], [-3, 0, 3], [-3, 0, -3]], "nearest_image_Å": 16.3, "means_over_directions_in_HSE06": {"optical_permittivity": 11.22, "static_permittivity": 11.2}, "masses_of_one_band_and_valley_in_HSE06": {"electron": {"density_of_states": 0.32, "harmonic_mean": 0.26}, "hole": {"density_of_states": 0.57, "harmonic_mean": 0.22}}}, "notes_on_the_results": {"notes_with_values_in_HSE06_unless_they_name_another_method": ["In DD-r²SCAN and HISS the range of the hole's barrier includes an extension from a point at which two orbitals seem to mix, which tends to be too high.", "In DD-r²SCAN and HISS the carrier changes its orbital on the defect between the minima. The curves keep to one orbital, so barriers beyond that change are less sure."]}, "run_times": ["HSE06 relaxation and search for lower electronic states in our DFT code, 3 runs (217 atoms): 61 to 130 s each on one H100.", "HSE06 in our DFT code: both charges' relaxations, the points of both curves, and the searches for lower electronic states (217 atoms): 704 s on one H100.", "HSE06 relaxation of the perfect supercell, and band edges in the primitive cell, in our DFT code (216 atoms): 16 s on one H200.", "HSE06 electron–phonon couplings with the band edges in our DFT code (217 atoms): 476 s on one H100.", "DD-r²SCAN in our DFT code: both charges' relaxations, the points of both curves, and the searches for lower electronic states (217 atoms): 1,127 s on one H100.", "DD-r²SCAN relaxation of the perfect supercell, and band edges in the primitive cell, in our DFT code (216 atoms): 21 s on one H100.", "HISS in our DFT code: both charges' relaxations, the points of both curves, and the searches for lower electronic states (217 atoms): 868 s on one H100.", "HISS relaxation of the perfect supercell, and band edges in the primitive cell, in our DFT code (216 atoms): 29 s on one H200.", "r²SCAN in our DFT code: both charges' relaxations, the points of both curves, and the searches for lower electronic states (217 atoms): 3,006 s on 32 vCPUs (AMD EPYC).", "r²SCAN relaxation of the perfect supercell, and band edges in the primitive cell, in our DFT code (216 atoms): 62 s on 32 vCPUs (AMD EPYC)."]}